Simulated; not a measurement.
{"formula": "Er2RuIn", "space_group": "P4/mmm", "property": "Bader charges", "method": {"name": "r²SCAN, with Bader's analysis of the density", "program": "our DFT code", "known_error": "In our tests on ten compounds of lanthanides with 4f in the core, our DFT code's charge on the lanthanide was 0.03 to 0.08 e higher than VASP's, and no other element's differed by more."}, "notes": ["A Bader charge is not an oxidation state: in a salt it's usually smaller, and in an alloy it also counts how the atoms share the space.", "Our own script averages the atoms' charges, and gives any maximum of the density on a bond between two like atoms of a non-metal or metalloid to those atoms.", "Electrons between the atoms, as in an electride, count as an atom's unless the density has a maximum there.", "The remaining notes are on the crystal's structure and ground state.", "Er is calculated as trivalent, with its 4f electrons held in the core, so their moment and levels are left out. Its PAW file is pslibrary's, regenerated with an added f projector that was set by agreement with VASP."], "structure": {"cell": {"a": 3.426, "c": 7.59}, "sites": [["Er", "2g", 0, 0, 0.2116], ["Ru", "1c", 0.5, 0.5, 0], ["In", "1d", 0.5, 0.5, 0.5]], "relaxed_in": "r²SCAN", "starting_structure": "a measured one from the Crystallography Open Database"}, "values": {"mean_charges_e": {"Er": 1.38, "Ru": -1.78, "In": -0.98}, "mean_basin_volumes_Å3": {"Er": 16.5, "Ru": 25.8, "In": 30.3}}, "ground_state": {"method": "r²SCAN", "program": "our DFT code", "energy_above_hull_meV_per_atom": 0, "magnetic_order_without_4f_moments": "none"}, "run_times": {"this_property": ["Our DFT code, r²SCAN single point with Bader charges (4 atoms, 2,352 k-points): 24 s on 4 vCPUs (AMD EPYC)."]}}